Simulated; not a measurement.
{"series": "Guests put into the same voids of amorphous Ta₄₀W₃₅Si₂₅, in which only the guest changes", "guest": "Ti", "host": "amorphous Ta₄₀W₃₅Si₂₅", "what": "One extra Ti atom, put in turn into each cell's roomiest void and the roomiest that lies 4.5 Å or more from that, and the lowest way that was found out of the place in which it comes to rest. That can be the site of a host atom, which it has pushed away. These are single hops, often uphill or with neighbours moving too, and not a path across the film.", "method": "Plane-wave PAW DFT in our DFT code, in neutral cells at the host's own lattice, with a Gaussian smearing of 0.1 eV and no vibrational terms. r²SCAN relaxed the atoms to about 0.025 eV/Å, and ran climbing-image elastic bands to 0.06, at the one k-point (¼, ¼, ¼) and without the program's default test that a top has only one unstable direction. Its energies are single points with a search for lower electronic states, on a shifted 2×2×2 mesh, with a smooth cutoff centred on 510 eV, and are extrapolated to no smearing. PBEsol and RPBE have the same structures, scaled to the host's volume in that functional, with no relaxation or search of their own, so a very low barrier can come out negative. They start from r²SCAN's state, or for a foreign guest from V to Ni afresh, with a moment on it.", "search": "The learned potential PET-MAD-S 1.6 let the guest fall, up to six times, to any lower state that it found within 2 Å or behind a barrier under 0.3 eV. It then pulled it in up to 16 directions until it rested in a well 2 Å or more away, and relaxed up to six of those paths. r²SCAN ran up to four of the lowest. From r²SCAN's start, another learned potential then made bands to up to 32 points around the guest, and r²SCAN ran up to three of the lowest. Where r²SCAN met a lower start, both searches proposed again from there, for up to six rounds in all. r²SCAN's lowest band from the last start that moves the guest 1.8 Å or more is given, with any that ends in a well preferred.", "definitions": "The solution energy is the cell's with the guest, less the host's and that of an atom of the guest's element. Where the host relaxed to a lower state once the guest was taken out, that state is the reference (host_settled_by_eV). The barrier is the path's top over its start, and the top over the element is the sum of those two. Any settling of the glass along the path counts in its top and end. An element's reference is its crystal, relaxed in each functional: hexagonal close-packed Ti. A rate is (kT/h) exp(−barrier/kT), with that prefactor assumed, for a guest that is already at the start. It ignores the hop back, and so is no rate of diffusion. Neighbours lie within 0.45 Å of the sum of the two covalent radii. Charges and volumes are Bader's, and are null where the program warned of unstable basins at or beside the guest, and for Be, whose charges proved erratic. Moments are Hirshfeld's, and in a host that is otherwise no magnet a small one on the cell alone may be an artefact. atoms_near lists those within 3.6 Å of the guest, by their x, y and z from it in Å. band is at the one k-point, and gives each image's distance of the guest from its start in Å, and its energy in eV. Of the other bands, an unfinished one was usually stopped as too high, so its top is no saddle, and one to no well ends under 0.05 eV below its top. band's_warnings are the program's own codes. estimated_change_at_a_relaxed_volume_eV comes from the pressures and the bulk modulus, and isn't included in any value.", "lab_check": "This missed its check. It rests on three loose measurements of Cu's activation energy, with a mark of 25% on average. The last probably includes the energy of solution, and our mean top over the element is 58% under it. We found no value that we could use for amorphous Ta–N, Ta–Si–N, Ti–Si–N, W–N or a carbide. In 32 scored cases in metallic glasses the same barrier was on average 53% off, and too low in all. So these single hops' barriers and rates shouldn't be taken for those of long-range diffusion. No solution energy was checked.", "known_errors": "Sites differ, so in nitrides and carbides a case's mean solution energy has a standard error of about 0.24 eV (34% of its typical size), and its mean barrier one of 0.23 eV (18%). In other hosts those are 0.16 eV (26%) and 0.18 eV (16%). A missed path leaves a barrier too high, and a missed site leaves a solution energy too high and usually its barrier too low. A settling of the glass that no run exposed counts as binding, and leaves a solution energy too low. The later rounds of the search lowered the first round's top by over 0.1 eV in 161 of 791 voids. In 5% of hops the motion across the top is chiefly the host's, so the barrier of the guest's own step may differ. In 15 cases, a search twice as hard from another seed moved 90 solution energies by a mean of 0.24 eV (31% of their mean size): 22 down and 14 up by over 0.1 eV, and at worst by 2.0. It moved 88 barriers by a mean of 0.29 eV (22% of their mean size): 22 down and 24 up by over 0.1 eV, and at worst by 2.5. It moved those 15 cases' mean barriers by a mean of 0.16 eV (12% of their mean size). Going from the one k-point to the mesh moved 1309 barriers of voids and vacancies by a mean of 0.05 eV (5% of their mean size), and a 3×3×3 mesh then moved 16 voids' barriers by a mean of 0.02 eV (1% of their mean size). VASP's r²SCAN, on the same structures, differed from 23 barriers by a mean of 0.005 eV (0.5% of their mean size). The test of a top's order left 13 voids' barriers unchanged, 12 of them in metallic glasses. Three more, in trial cells of nitrides, gave no comparison, as the repeat found a lower start. No larger cell was tried.", "the_host": {"cells": "3 periodic cells with no surface, chosen from four or five for a low energy and no strong Bragg peak, though so small a cell can be partly ordered or demixed. Learned potentials quenched them from the melt (NEP89, under 1 GPa, at about 4 and 60 K/ps). The learned PET-MAD-S 1.6 annealed each briefly and kept whichever of 570 or more local disturbances, swaps of unlike atoms among them, lowered it, and r²SCAN relaxed it to about zero stress. Such a glass can still settle further, and a deposited film can be more porous, less pure or crystalline.", "atoms_in_a_cell": {"Si": 25, "Ta": 40, "W": 35}, "in_r²SCAN_without_spin": {"density_g_cm3": 14.7, "one_cell's_rough_bulk_modulus_GPa": 240, "states_at_the_Fermi_level_per_eV_and_atom": 0.52, "mean_Bader_charges_e": {"Si": -0.92, "Ta": 0.78, "W": -0.23}}}, "over_the_voids": {"solution_energy_eV": {"count": 6, "mean": {"r²SCAN": 0.68, "PBEsol": 0.58, "RPBE": 0.71}, "r²SCAN's_range": [0.29, 1.46], "r²SCAN's_standard_error": 0.17, "methods'_agreement_beyond_0.05_eV": {"on_each_member's_sign": {"agree": 6, "disagree": 0}, "on_each_pair's_order": {"agree": 13, "disagree": 1, "too_close_to_tell": 1}}}, "barrier_eV": {"count": 6, "mean": {"r²SCAN": 1.17, "PBEsol": 1.13, "RPBE": 1.09}, "r²SCAN's_range": [0.58, 1.69], "r²SCAN's_standard_error": 0.17, "methods'_agreement_beyond_0.05_eV": {"on_each_member's_sign": {"agree": 6, "disagree": 0}, "on_each_pair's_order": {"agree": 13, "disagree": 0, "too_close_to_tell": 2}}}, "top_over_the_element_eV": {"count": 6, "mean": {"r²SCAN": 1.85, "PBEsol": 1.7, "RPBE": 1.8}, "r²SCAN's_range": [1.09, 2.48], "r²SCAN's_standard_error": 0.23, "methods'_agreement_beyond_0.05_eV": {"on_each_member's_sign": {"agree": 6, "disagree": 0}, "on_each_pair's_order": {"agree": 14, "disagree": 0, "too_close_to_tell": 1}}}}, "voids": [{"cell": 1, "solution_energy_eV": {"r²SCAN": 0.52, "PBEsol": 0.54, "RPBE": 0.62}, "barrier_eV": {"r²SCAN": 0.58, "PBEsol": 0.54, "RPBE": 0.53}, "top_over_the_element_eV": {"r²SCAN": 1.09, "PBEsol": 1.08, "RPBE": 1.15}, "end_over_start_eV": {"r²SCAN": -0.18, "PBEsol": -0.18, "RPBE": -0.21}, "log10_of_the_hop's_rate_per_s": {"100 °C": {"r²SCAN": 5.1, "PBEsol": 5.7, "RPBE": 5.8, "spread": 0.7}, "400 °C": {"r²SCAN": 8.8, "PBEsol": 9.1, "RPBE": 9.2, "spread": 0.4}}, "in_r²SCAN": {"start's_distance_from_the_void_Å": 0.7, "at_the_start": {"neighbours": {"Si": {"count": 3, "shortest_Å": 2.35, "mean_Å": 2.54}, "Ta": {"count": 6, "shortest_Å": 2.61, "mean_Å": 3.02}, "W": {"count": 3, "shortest_Å": 2.52, "mean_Å": 2.64}}, "charge_e": 1.0, "volume_Å³": 9.7, "moment_μB": 0.0, "atoms_near": "Si 1.37 1.90 0.16; Si -0.51 -2.35 -0.23; W -2.43 -0.63 -0.25; W -0.89 0.13 -2.40; Ta 2.37 -0.81 0.73; Ta -1.30 2.40 0.26; Si -1.87 0.46 2.09; W 0.93 0.97 2.51; Ta -0.54 -1.72 2.39; Ta 1.23 -1.78 -2.17; Ta 2.56 0.70 -1.97; Ta 0.39 2.65 -2.11"}, "host_atoms_displaced_over_1_Å_at_the_start": {}, "rise_in_the_cell's_pressure_on_insertion_GPa": 2.2, "estimated_change_at_a_relaxed_volume_eV": {"solution_energy": -0.1, "barrier": -0.03}, "at_the_top": {"neighbours": {"Si": {"count": 3, "shortest_Å": 2.42, "mean_Å": 2.64}, "Ta": {"count": 7, "shortest_Å": 2.58, "mean_Å": 3.15}, "W": {"count": 3, "shortest_Å": 2.47, "mean_Å": 2.68}}, "charge_e": 0.98, "volume_Å³": 10.3, "moment_μB": 0.0, "atoms_near": "Si 1.31 2.03 0.15; W -2.46 -0.03 -0.23; Si -1.18 -2.18 0.02; Ta 2.40 -0.51 0.79; W -0.85 0.51 -2.39; Ta 1.27 -1.48 -2.13; Ta -0.55 -1.43 2.49; W 0.93 1.22 2.55; Ta -1.35 2.65 0.30; Si -1.87 0.79 2.22; Ta 2.57 1.00 -1.93"}, "moving_most_across_the_top": "Si, 2.5 Å from the guest", "at_the_end": {"neighbours": {"Si": {"count": 4, "shortest_Å": 2.44, "mean_Å": 2.48}, "Ta": {"count": 6, "shortest_Å": 2.55, "mean_Å": 3.06}, "W": {"count": 3, "shortest_Å": 2.68, "mean_Å": 3.0}}, "charge_e": 1.09, "volume_Å³": 9.6, "moment_μB": 0.0}, "jump_Å": 3.59, "neighbours_left_behind": 8, "other_atoms_that_moved_over_1_Å": ["Si 1.3"], "band": [[0.0, 0.0], [0.1, 0.25], [0.3, 0.63], [0.6, 0.2], [1.1, 0.09], [1.9, -0.23], [2.6, -0.49], [2.9, -0.09], [3.3, 0.42], [3.5, 0.24], [3.6, -0.35]], "band's_warnings": ["neb_end_point"], "other_bands'_tops_eV": ["0.63", "1.31", "1.54 (unfinished)", "2.18 (unfinished)"], "moved_with_spin": false, "rise_in_the_cell's_pressure_from_start_to_top_GPa": 0.26}}, {"cell": 1, "doubts": ["Some of these results are doubtful; see the notes after them."], "solution_energy_eV": {"r²SCAN": 0.42, "PBEsol": 0.37, "RPBE": 0.47}, "barrier_eV": {"r²SCAN": 1.02, "PBEsol": 0.94, "RPBE": 0.96}, "top_over_the_element_eV": {"r²SCAN": 1.44, "PBEsol": 1.3, "RPBE": 1.43}, "end_over_start_eV": {"r²SCAN": -1.17, "PBEsol": -1.11, "RPBE": -0.97}, "log10_of_the_hop's_rate_per_s": {"100 °C": {"r²SCAN": -0.9, "PBEsol": 0.2, "RPBE": -0.1, "spread": 1.1}, "400 °C": {"r²SCAN": 5.5, "PBEsol": 6.1, "RPBE": 5.9, "spread": 0.6}}, "in_r²SCAN": {"start's_distance_from_the_void_Å": 0.6, "at_the_start": {"neighbours": {"Si": {"count": 3, "shortest_Å": 2.33, "mean_Å": 2.4}, "Ta": {"count": 4, "shortest_Å": 2.48, "mean_Å": 2.82}, "W": {"count": 5, "shortest_Å": 2.78, "mean_Å": 2.97}}, "charge_e": 1.03, "volume_Å³": 9.5, "moment_μB": 0.0, "atoms_near": "Si 0.04 -1.48 1.80; Si -0.96 -1.53 -1.55; Ta 1.47 1.59 -1.22; Si -0.55 2.39 0.46; Ta -1.87 1.14 -1.64; W -2.13 0.79 1.61; W 1.91 -1.28 -1.72; W 0.34 1.07 2.69; W -2.39 -1.61 0.65; Ta 2.57 -0.84 1.22; Ta 0.58 -3.02 -0.19; Si 2.38 1.78 1.23; W 0.00 -0.07 -3.33"}, "host_atoms_displaced_over_1_Å_at_the_start": {}, "rise_in_the_cell's_pressure_on_insertion_GPa": 1.93, "estimated_change_at_a_relaxed_volume_eV": {"solution_energy": -0.08, "barrier": -0.01}, "at_the_top": {"neighbours": {"Si": {"count": 3, "shortest_Å": 2.34, "mean_Å": 2.44}, "Ta": {"count": 4, "shortest_Å": 2.55, "mean_Å": 2.86}, "W": {"count": 5, "shortest_Å": 2.73, "mean_Å": 2.98}}, "charge_e": 1.03, "volume_Å³": 9.6, "moment_μB": 0.0, "atoms_near": "Si 0.13 -1.60 1.71; Si -0.79 -1.57 -1.64; Ta 1.57 1.55 -1.28; Si -0.54 2.49 0.34; Ta -1.82 1.01 -1.75; W -2.19 -1.53 0.56; W -2.14 0.98 1.56; W 0.40 1.07 2.65; Ta 2.57 -0.88 1.04; W 2.00 -1.32 -1.78; Ta 0.64 -3.17 -0.32; Si 2.51 1.75 1.14; W 0.07 -0.02 -3.45"}, "moving_most_across_the_top": "Si, 5.4 Å from the guest", "at_the_end": {"neighbours": {"Si": {"count": 4, "shortest_Å": 2.49, "mean_Å": 2.75}, "Ta": {"count": 6, "shortest_Å": 2.73, "mean_Å": 2.93}, "W": {"count": 3, "shortest_Å": 2.65, "mean_Å": 2.96}}, "charge_e": 1.13, "volume_Å³": 10.2, "moment_μB": 0.0}, "jump_Å": 2.79, "neighbours_left_behind": 6, "other_atoms_that_moved_over_1_Å": ["Ta 2.0", "Si 1.8", "Ta 1.5", "Si 1.1", "W 1.1"], "band": [[0.0, 0.0], [0.1, 0.25], [0.1, 0.25], [0.1], [0.1, 0.38], [0.2, 0.35], [0.6, 0.02], [1.4, -0.03], [2.4, -0.66], [2.8, -0.95], [2.8, -1.18]], "other_bands'_tops_eV": ["1.47", "2.16 (unfinished)", "2.33 (unfinished)"], "moved_with_spin": false, "rise_in_the_cell's_pressure_from_start_to_top_GPa": 0.1}, "notes_on_the_results": {"doubts": ["The motion across the top is chiefly that of other atoms, so the barrier of the hopping atom's own step may differ."]}}, {"cell": 2, "solution_energy_eV": {"r²SCAN": 0.79, "PBEsol": 0.68, "RPBE": 0.83}, "barrier_eV": {"r²SCAN": 1.69, "PBEsol": 1.69, "RPBE": 1.56}, "top_over_the_element_eV": {"r²SCAN": 2.48, "PBEsol": 2.38, "RPBE": 2.39}, "end_over_start_eV": {"r²SCAN": 1.37, "PBEsol": 1.33, "RPBE": 1.13}, "log10_of_the_hop's_rate_per_s": {"100 °C": {"r²SCAN": -10.0, "PBEsol": -10.0, "RPBE": -8.2, "spread": 1.8}, "400 °C": {"r²SCAN": 0.5, "PBEsol": 0.5, "RPBE": 1.4, "spread": 0.9}}, "in_r²SCAN": {"start's_distance_from_the_void_Å": 0.9, "at_the_start": {"neighbours": {"Si": {"count": 4, "shortest_Å": 2.66, "mean_Å": 2.74}, "Ta": {"count": 4, "shortest_Å": 2.44, "mean_Å": 2.63}, "W": {"count": 4, "shortest_Å": 2.74, "mean_Å": 2.87}}, "charge_e": 0.96, "volume_Å³": 9.8, "moment_μB": 0.0, "atoms_near": "Ta 1.38 1.27 -1.57; Ta 0.10 -0.34 2.53; Ta -0.51 -2.51 -0.36; Si -1.29 1.96 -1.26; W 0.65 2.42 1.11; Si -2.37 -0.83 1.10; Si -0.01 -0.98 -2.57; W 2.56 0.56 0.95; Si 1.69 -1.91 1.12; Ta -2.39 -0.47 -1.68; W -1.86 1.68 1.58; W 2.29 -1.44 -1.26"}, "host_atoms_displaced_over_1_Å_at_the_start": {}, "rise_in_the_cell's_pressure_on_insertion_GPa": 2.15, "estimated_change_at_a_relaxed_volume_eV": {"solution_energy": -0.1, "barrier": -0.04}, "at_the_top": {"neighbours": {"Si": {"count": 2, "shortest_Å": 2.66, "mean_Å": 2.7}, "Ta": {"count": 5, "shortest_Å": 2.53, "mean_Å": 2.89}, "W": {"count": 4, "shortest_Å": 2.51, "mean_Å": 2.77}}, "charge_e": 0.97, "volume_Å³": 10.6, "moment_μB": 0.0, "atoms_near": "W -0.92 0.49 2.29; Ta 2.17 -0.25 -1.28; Si 0.14 1.12 -2.41; W 1.81 1.35 1.45; Si -1.53 -1.90 1.26; Ta -2.71 0.71 -0.08; W -0.56 2.68 0.66; Ta -1.48 -1.82 -1.61; W 1.48 2.51 -0.95; Ta 0.97 -1.51 2.52; Ta 0.57 -3.15 -0.07; Si 0.93 -2.36 -2.47"}, "moving_most_across_the_top": "Si, 2.7 Å from the guest", "at_the_end": {"neighbours": {"Si": {"count": 2, "shortest_Å": 2.7, "mean_Å": 2.85}, "Ta": {"count": 6, "shortest_Å": 2.57, "mean_Å": 3.09}, "W": {"count": 5, "shortest_Å": 2.64, "mean_Å": 2.85}}, "charge_e": 0.97, "volume_Å³": 10.9, "moment_μB": 0.0}, "jump_Å": 2.2, "neighbours_left_behind": 5, "other_atoms_that_moved_over_1_Å": ["Si 2.2", "Ta 1.4"], "band": [[0.0, 0.0], [0.4, 0.35], [1.0, 0.34], [1.2, 0.33], [1.2, 0.51], [1.4, 1.26], [1.6, 1.75], [1.9, 1.69], [2.1, 1.6], [2.1, 1.53], [2.2, 1.3]], "other_bands'_tops_eV": ["2.56", "2.64", "2.36 (unfinished)", "2.64 (unfinished)", "2.64 (unfinished)", "3.04 (unfinished)"], "moved_with_spin": false, "rise_in_the_cell's_pressure_from_start_to_top_GPa": 0.41}}, {"cell": 2, "took_the_site_of_a_host_atom": "Si", "solution_energy_eV": {"r²SCAN": 1.46, "PBEsol": 1.38, "RPBE": 1.38}, "barrier_eV": {"r²SCAN": 1.0, "PBEsol": 0.83, "RPBE": 0.94}, "top_over_the_element_eV": {"r²SCAN": 2.46, "PBEsol": 2.21, "RPBE": 2.32}, "end_over_start_eV": {"r²SCAN": 0.25, "PBEsol": 0.19, "RPBE": 0.28}, "log10_of_the_hop's_rate_per_s": {"100 °C": {"r²SCAN": -0.7, "PBEsol": 1.7, "RPBE": 0.2, "spread": 2.4}, "400 °C": {"r²SCAN": 5.6, "PBEsol": 7.0, "RPBE": 6.1, "spread": 1.4}}, "in_r²SCAN": {"start's_distance_from_the_void_Å": 1.2, "at_the_start": {"neighbours": {"Si": {"count": 3, "shortest_Å": 2.48, "mean_Å": 2.89}, "Ta": {"count": 8, "shortest_Å": 2.64, "mean_Å": 3.01}, "W": {"count": 2, "shortest_Å": 2.5, "mean_Å": 2.91}}, "charge_e": 0.97, "volume_Å³": 11.1, "moment_μB": 0.0, "atoms_near": "Si 0.79 -0.66 -2.26; W 0.97 2.14 0.84; Ta -1.29 -2.17 0.77; Ta 0.80 -0.53 2.53; Ta -1.76 -0.99 -2.06; Ta -2.12 1.75 -0.90; Si 2.80 0.24 1.17; Ta 2.21 -2.17 0.44; Ta 2.71 0.76 -1.38; Si -3.11 -0.25 0.38; Ta 0.29 1.78 -2.69; W 0.32 -2.96 -1.47; Ta -2.11 0.81 2.59"}, "host_atoms_displaced_over_1_Å_at_the_start": {"Si": 1}, "rise_in_the_cell's_pressure_on_insertion_GPa": 2.45, "estimated_change_at_a_relaxed_volume_eV": {"solution_energy": -0.13, "barrier": 0.0}, "at_the_top": {"neighbours": {"Si": {"count": 4, "shortest_Å": 2.56, "mean_Å": 2.74}, "Ta": {"count": 5, "shortest_Å": 2.46, "mean_Å": 2.82}, "W": {"count": 2, "shortest_Å": 2.51, "mean_Å": 2.89}}, "charge_e": 0.83, "volume_Å³": 10.4, "moment_μB": 0.0, "atoms_near": "Ta -1.92 0.38 1.49; W 1.85 1.51 -0.76; Ta 2.03 -1.06 1.14; Si 1.50 -0.98 -1.83; Si -0.69 2.47 0.15; Si -2.40 -0.86 -0.91; Ta -0.24 -2.66 -0.44; Ta -1.30 1.13 -2.15; Si 1.02 0.46 2.93; W -0.43 -1.72 2.74"}, "moving_most_across_the_top": "the guest", "at_the_end": {"neighbours": {"Si": {"count": 3, "shortest_Å": 2.47, "mean_Å": 2.64}, "Ta": {"count": 7, "shortest_Å": 2.34, "mean_Å": 3.0}, "W": {"count": 2, "shortest_Å": 2.56, "mean_Å": 2.73}}, "volume_Å³": 10.3, "moment_μB": 0.0}, "jump_Å": 2.34, "neighbours_left_behind": 7, "other_atoms_that_moved_over_1_Å": ["Si 1.9"], "band": [[0.0, 0.0], [0.3, 0.13], [0.5, 0.37], [0.8, 0.47], [1.2, 0.38], [1.3, 0.34], [1.3, 0.4], [1.3, 0.76], [1.6], [2.2, 0.29], [2.3, 0.1]], "other_bands'_tops_eV": ["0.85", "0.90", "1.36 (unfinished)", "1.45 (unfinished)", "1.46 (unfinished)"], "moved_with_spin": false, "rise_in_the_cell's_pressure_from_start_to_top_GPa": -0.02}}, {"cell": 3, "doubts": ["Some of these results are doubtful; see the notes after them."], "solution_energy_eV": {"r²SCAN": 0.59, "PBEsol": 0.34, "RPBE": 0.58}, "barrier_eV": {"r²SCAN": 1.1, "PBEsol": 1.06, "RPBE": 1.07}, "top_over_the_element_eV": {"r²SCAN": 1.69, "PBEsol": 1.4, "RPBE": 1.65}, "end_over_start_eV": {"r²SCAN": 0.5, "PBEsol": 0.61, "RPBE": 0.54}, "log10_of_the_hop's_rate_per_s": {"100 °C": {"r²SCAN": -2.0, "PBEsol": -1.5, "RPBE": -1.6, "spread": 0.5}, "400 °C": {"r²SCAN": 4.9, "PBEsol": 5.2, "RPBE": 5.1, "spread": 0.3}}, "host_settled_by_eV": {"r²SCAN": 0.33}, "in_r²SCAN": {"start's_distance_from_the_void_Å": 1.3, "at_the_start": {"neighbours": {"Si": {"count": 4, "shortest_Å": 2.56, "mean_Å": 2.86}, "Ta": {"count": 6, "shortest_Å": 2.52, "mean_Å": 2.95}, "W": {"count": 2, "shortest_Å": 2.71, "mean_Å": 2.92}}, "charge_e": 0.92, "volume_Å³": 11.3, "moment_μB": 0.0, "atoms_near": "Ta 1.23 1.11 -1.90; Si 0.96 2.26 0.73; Si -1.23 2.35 -0.34; Ta 0.04 -1.68 2.11; W 2.47 -1.03 0.43; Ta -2.69 0.38 0.68; Ta 0.12 -2.72 -0.65; Si -2.34 -1.53 -1.27; W -1.82 0.93 -2.37; Si 1.60 0.37 2.66; Ta -0.72 1.58 2.70"}, "host_atoms_displaced_over_1_Å_at_the_start": {"Ta": 1}, "rise_in_the_cell's_pressure_on_insertion_GPa": 1.77, "estimated_change_at_a_relaxed_volume_eV": {"solution_energy": -0.09, "barrier": 0.01}, "at_the_top": {"neighbours": {"Si": {"count": 2, "shortest_Å": 2.51, "mean_Å": 2.63}, "Ta": {"count": 5, "shortest_Å": 2.54, "mean_Å": 2.87}, "W": {"count": 5, "shortest_Å": 2.76, "mean_Å": 3.17}}, "charge_e": 1.01, "volume_Å³": 11.2, "moment_μB": 0.0, "atoms_near": "Si 0.91 -0.87 -2.18; Ta -1.43 -2.09 0.19; Ta 0.23 2.57 -0.32; Si -2.67 0.44 -0.52; W 2.20 0.98 1.35; Ta -0.21 0.48 2.79; W -1.69 -1.12 -2.37; Ta 2.66 -1.56 -0.48; W 1.83 -1.45 2.13; W 2.63 1.00 -1.45; Ta -0.21 1.36 -2.96"}, "moving_most_across_the_top": "the guest", "at_the_end": {"neighbours": {"Si": {"count": 2, "shortest_Å": 2.49, "mean_Å": 2.61}, "Ta": {"count": 5, "shortest_Å": 2.56, "mean_Å": 2.92}, "W": {"count": 7, "shortest_Å": 2.81, "mean_Å": 3.19}}, "charge_e": 1.18, "volume_Å³": 10.5, "moment_μB": 0.0}, "jump_Å": 2.53, "neighbours_left_behind": 7, "other_atoms_that_moved_over_1_Å": ["Ta 2.2", "Ta 1.9", "Si 1.7", "Ta 1.4"], "band": [[0.0, 0.0], [0.1, 0.07], [0.2, 0.33], [0.7, 0.76], [1.4, 0.79], [1.6, 0.68], [1.7, 0.66], [1.9, 0.81], [2.2, 1.01], [2.5, 0.63], [2.5, 0.42]], "other_bands'_tops_eV": ["1.01", "1.08", "1.75 (unfinished)", "1.85 (unfinished)", "1.91 (unfinished)", "2.00 (unfinished)"], "moved_with_spin": false, "rise_in_the_cell's_pressure_from_start_to_top_GPa": -0.09}, "notes_on_the_results": {"doubts": ["The host settled by 0.3 eV around this guest, so its cell is no longer quite the one that other guests met."]}}, {"cell": 3, "solution_energy_eV": {"r²SCAN": 0.29, "PBEsol": 0.14, "RPBE": 0.37}, "barrier_eV": {"r²SCAN": 1.62, "PBEsol": 1.7, "RPBE": 1.48}, "top_over_the_element_eV": {"r²SCAN": 1.91, "PBEsol": 1.84, "RPBE": 1.85}, "end_over_start_eV": {"r²SCAN": 0.1, "PBEsol": 0.24, "RPBE": 0.0}, "log10_of_the_hop's_rate_per_s": {"100 °C": {"r²SCAN": -9.0, "PBEsol": -10.1, "RPBE": -7.1, "spread": 3.0}, "400 °C": {"r²SCAN": 1.0, "PBEsol": 0.4, "RPBE": 2.0, "spread": 1.6}}, "in_r²SCAN": {"start's_distance_from_the_void_Å": 0.9, "at_the_start": {"neighbours": {"Si": {"count": 3, "shortest_Å": 2.51, "mean_Å": 2.52}, "Ta": {"count": 6, "shortest_Å": 2.59, "mean_Å": 3.13}, "W": {"count": 4, "shortest_Å": 2.57, "mean_Å": 2.95}}, "charge_e": 0.95, "volume_Å³": 10.1, "moment_μB": 0.0, "atoms_near": "Si 0.78 -0.72 2.27; Si 1.13 1.65 1.53; Si 0.89 -1.13 -2.08; W -1.38 2.04 0.75; Ta -0.42 1.19 -2.26; Ta -1.72 -0.98 1.70; W 2.30 0.95 -1.16; Ta 1.39 -2.46 0.40; W -1.84 -1.35 -1.93; Ta -3.37 0.64 -0.44; W 3.30 -0.19 1.15; Ta 0.74 3.37 -0.65"}, "host_atoms_displaced_over_1_Å_at_the_start": {"Si": 1}, "rise_in_the_cell's_pressure_on_insertion_GPa": 1.95, "estimated_change_at_a_relaxed_volume_eV": {"solution_energy": -0.08, "barrier": -0.09}, "at_the_top": {"neighbours": {"Si": {"count": 3, "shortest_Å": 2.6, "mean_Å": 2.77}, "Ta": {"count": 6, "shortest_Å": 2.57, "mean_Å": 3.09}, "W": {"count": 4, "shortest_Å": 2.7, "mean_Å": 2.94}}, "charge_e": 1.07, "volume_Å³": 10.7, "moment_μB": 0.0, "atoms_near": "Ta 1.04 -1.84 1.46; Si 1.63 -0.65 -1.92; Ta -1.10 2.16 -1.08; Si 0.20 2.24 1.49; W -2.37 -0.37 -1.24; W 1.80 2.08 -0.51; W 0.28 -2.64 -1.03; Si 0.28 0.28 2.98; Ta -2.12 0.16 2.16; Ta -1.94 -2.48 0.58; Ta 3.32 -0.44 -0.29; W 2.67 0.79 2.00"}, "moving_most_across_the_top": "Si, 2.6 Å from the guest", "at_the_end": {"neighbours": {"Si": {"count": 3, "shortest_Å": 2.69, "mean_Å": 2.82}, "Ta": {"count": 7, "shortest_Å": 2.68, "mean_Å": 3.11}, "W": {"count": 4, "shortest_Å": 2.7, "mean_Å": 2.88}}, "charge_e": 1.18, "volume_Å³": 10.6, "moment_μB": 0.0}, "jump_Å": 2.34, "neighbours_left_behind": 5, "other_atoms_that_moved_over_1_Å": ["Si 2.5", "Si 1.7"], "band": [[0.0, 0.0], [0.9, 0.39], [1.0, 1.12], [1.5, 1.64], [2.0, 1.05], [2.2, 0.77], [2.3, 0.12]], "other_bands'_tops_eV": ["1.64", "1.86", "1.86 (unfinished)", "2.35 (unfinished)"], "moved_with_spin": false, "rise_in_the_cell's_pressure_from_start_to_top_GPa": 0.9}}], "run_times": ["a search for paths on the learned potential PET-MAD-S 1.6 (101 atoms): 3,288 s on 16 vCPUs (AMD EPYC).", "r²SCAN relaxations and elastic bands in our DFT code, for a guest in a void, 17 runs (101 atoms): 38 to 136 s each on one H100.", "searches for saddles and their ends with a learned potential, and not DFT, 8 runs (101 atoms): 20 to 99 s each on one shared H100.", "searches for lower electronic states, and single points in r²SCAN, PBEsol and RPBE, in our DFT code, 8 runs (100 to 101 atoms): 45 to 137 s each on one H100.", "a search for paths on the learned potential PET-MAD-S 1.6, 3 runs (101 atoms): 1,753 to 2,143 s each on 4 vCPUs (AMD EPYC).", "r²SCAN relaxation of an element's crystal in our DFT code (2 atoms): 12 s on 8 vCPUs (AMD EPYC).", "PBEsol relaxation of an element's crystal in our DFT code (2 atoms): 8 s on 8 vCPUs (AMD EPYC).", "RPBE relaxation of an element's crystal in our DFT code (2 atoms): 8 s on 8 vCPUs (AMD EPYC).", "searches for lower electronic states, and single points in r²SCAN, PBEsol and RPBE, in our DFT code, 2 runs (100 atoms): 38 to 43 s each on one H200."]}